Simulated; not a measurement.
{"formula": "CaZn2N2", "space_group": "P-3m1", "property": "Seebeck coefficient against doping and temperature", "of": {"carriers": "electrons"}, "method": {"name": "Boltzmann equation at a constant relaxation time, on r²SCAN's bands with spin–orbit coupling", "program": "The DFT code and BoltzTraP2 26.3.1", "known_error": "In our only tests with gaps over 1 eV in r²SCAN, on three oxides and TiCoSb, whose gaps reach 2.2 eV, it fell short of all 14 measured coefficients, typically by a third."}, "notes": ["BoltzTraP2 interpolated the bands from 154 k-points that symmetry leaves distinct, and misses further points near the edges by about 3 meV.", "Each mass is that of one parabolic band with as many electrons and the same conductivity or Seebeck coefficient.", "The values without an axis are for grains of all orientations side by side.", "While one sign of carrier conducts, the coefficient depends on how the relaxation time changes with energy, and not on its length. The second set of values has scattering in proportion to the density of states, which in doped crystals missed measurements by more, nearly always falling short, and sometimes had the wrong sign.", "The highest power factor is sought among the dopings of 10¹⁷ to 10²¹ per cm³ that give the coefficient the carriers' own sign, and leave the Fermi level within 0.5 eV of the gap.", "Doping only moves the Fermi level in the static crystal's bands, which is crude at 10²¹ per cm³. Phonon drag and polarons are left out, and whether the crystal can be so doped or so heated isn't calculated.", "The remaining notes are on the crystal's structure and ground state.", "The gap in r²SCAN is typically 20 to 30% too narrow, by our tests."], "caution": "Some of these results are doubtful; see the notes after them.", "values": {"net_doping_per_cm3": [1e+18, 1e+19, 1e+20, 1e+21], "seebeck_coefficient_microvolt_per_K": {"300 K": [-260, -99, -28, null], "600 K": [-353, -171, -56, null], "900 K": [-411, -222, -84, null]}, "seebeck_coefficient_with_scattering_by_density_of_states_microvolt_per_K": {"300 K": [-208, -60, -7, null], "600 K": [-294, -116, -17, null], "900 K": [-346, -160, -30, null]}, "seebeck_coefficient_by_axis_microvolt_per_K": {"a": {"300 K": [-260, -99, -28, null], "600 K": [-352, -170, -55, null], "900 K": [-409, -221, -82, null]}, "c": {"300 K": [-261, -101, -29, null], "600 K": [-355, -173, -58, null], "900 K": [-414, -225, -86, null]}}, "conductivity_over_relaxation_time_1e18_per_ohm_m_s": {"300 K": [0.16, 1.5, 11, null], "600 K": [0.15, 1.4, 10, null], "900 K": [0.14, 1.3, 10, null]}, "conductivity_over_relaxation_time_by_axis_1e18_per_ohm_m_s": {"a": {"300 K": [0.17, 1.5, 10, null], "600 K": [0.15, 1.4, 10, null], "900 K": [0.14, 1.3, 9.9, null]}, "c": {"300 K": [0.16, 1.5, 11, null], "600 K": [0.15, 1.4, 11, null], "900 K": [0.14, 1.3, 11, null]}}, "undoped_seebeck_coefficient_microvolt_per_K": {"600 K": -597, "900 K": -387}, "undoped_seebeck_coefficient_with_scattering_by_density_of_states_microvolt_per_K": {"600 K": -936, "900 K": -621}, "undoped_seebeck_coefficient_by_axis_microvolt_per_K": {"a": {"600 K": -525, "900 K": -341}, "c": {"600 K": -761, "900 K": -488}}, "undoped_conductivity_over_relaxation_time_1e18_per_ohm_m_s": {"600 K": 8.2e-05, "900 K": 0.0058}, "undoped_conductivity_over_relaxation_time_by_axis_1e18_per_ohm_m_s": {"a": {"600 K": 8.5e-05, "900 K": 0.006}, "c": {"600 K": 7.5e-05, "900 K": 0.0055}}, "undoped_carriers_of_each_sign_per_cm3": {"600 K": 450000000000000.0, "900 K": 3.5e+16}, "fermi_level_above_the_conduction_band_bottom_eV": {"300 K": [-0.01, 0.09, 0.38, null], "600 K": [-0.08, 0.07, 0.37, null], "900 K": [-0.17, 0.02, 0.35, null]}, "conductivity_mass_in_electron_masses": {"300 K": [0.17, 0.19, 0.27, null], "600 K": [0.19, 0.2, 0.27, null], "900 K": [0.21, 0.22, 0.28, null]}, "seebeck_mass_in_electron_masses": {"300 K": [0.16, 0.17, 0.2, null], "600 K": [0.17, 0.17, 0.21, null], "900 K": [0.18, 0.18, 0.21, null]}, "highest_power_factor_over_relaxation_time_1e10_W_per_m_K2_s": {"300 K": 1.6, "600 K": 4.3, "900 K": 7.7}, "doping_at_that_power_factor_per_cm3": {"300 K": 6e+18, "600 K": 2e+19, "900 K": 4e+19}, "seebeck_coefficient_at_that_power_factor_microvolt_per_K": {"300 K": -133, "600 K": -133, "900 K": -133}, "gap_of_these_bands_eV": 1.12}, "structure": {"cell": {"a": 3.44, "c": 5.977}, "sites": [["Ca", "1a", 0, 0, 0], ["Zn", "2d", "1/3", "2/3", 0.3617], ["N", "2d", "1/3", "2/3", 0.7387]], "relaxed_in": "r²SCAN", "starting_structure": "a calculated one from the Materials Project"}, "ground_state": {"method": "r²SCAN", "program": "dft", "energy_above_hull_meV_per_atom": 0, "magnetic_order": "none"}, "notes_on_the_results": {"notes": ["The bands have a gap of 1.12 eV, against a gap of 1.13 eV without spin–orbit coupling.", "Within 0.3 eV of their bottom, the conduction bands have minima at Γ (one valley).", "The undoped values hang on the gap, and the coefficient above all on the assumption that electrons and holes have the same relaxation time. At 600 and 900 K they hold only for a perfect crystal, since a real one's defects can outnumber so few carriers. At 600 K the coefficient can be tens of μV/K off, since the sums count no state over 18 kT from the Fermi level. At 300 K the gap is too wide for the sums to give them.", "A null Seebeck coefficient at one doping is where the Fermi level would lie over 0.5 eV beyond the gap, which wasn't calculated."]}, "run_times": {"this_property": ["r²SCAN+SOC single point with band energies, 3 runs (5 atoms, 196 k-points): from 8 s (bands at 19 k-points) to 12 s (bands at 94 k-points) on 4 vCPUs (AMD EPYC), summing to 31 s.", "BoltzTraP2, band interpolation and Boltzmann transport (5 atoms, 6 bands, 154 irreducible k-points): 15 s on 4 vCPUs (AMD EPYC).", "BoltzTraP2, band interpolation and search for valleys (5 atoms, 6 bands, 154 irreducible k-points): 9 s on 4 vCPUs (AMD EPYC).", "Together these used 3.7 vCPU-minutes."]}}